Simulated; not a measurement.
{"formula": "Ba2Sr7Ca2", "space_group": "C2/m", "property": "plasma frequency and Fermi velocity", "method": {"name": "r²SCAN", "program": "The DFT code and BoltzTraP2 26.3.1", "known_error": "In our tests on 28 metals, its plasma frequencies missed the measured ones by 13% in the median and were mostly too high, most of all in the magnets Fe and FeSn, at 1.7 and 2.6 times the measured."}, "notes": ["BoltzTraP2 interpolated the bands from 728 irreducible k-points. The sums over the Fermi surface are at 300 K, without spin–orbit coupling. The plasma frequency is Drude's, unscreened. All electrons are taken to have one mean free path λ, which isn't calculated. Correlations that make electrons heavier are left out.", "These are the figures of the magnetic order that is given, and can change much with that order."], "structure": {"cell": {"a": 8.835, "b": 11.785, "c": 12.179, "beta": 94.1}, "sites": [["Ba", "4g", 0, 0.271, 0], ["Sr", "2c", 0, 0, 0.5], ["Sr", "4i", 0.2779, 0, 0.1977], ["Sr", "8j", 0.1208, 0.3023, 0.3551], ["Ca", "4i", 0.1737, 0, 0.8429]], "relaxed_in": "r²SCAN", "starting_structure": "a calculated one from the Alexandria database"}, "values": {"plasma_frequency_eV": 0.81, "rms_fermi_velocity_1e5_m_per_s": 1.6, "resistivity_times_mean_free_path_1e-16_ohm_m2": 131, "lowest_plasma_frequency_eV": 0.51, "highest_plasma_frequency_eV": 1.04, "resistivity_times_mean_free_path_along_best_axis_1e-16_ohm_m2": 86.7, "resistivity_times_mean_free_path_along_worst_axis_1e-16_ohm_m2": 272}, "ground_state": {"method": "r²SCAN", "program": "dft", "energy_above_hull_meV_per_atom": null, "magnetic_order": "antiferromagnetic"}, "notes_on_the_results": {"notes": ["The plasma frequency is 1.04 eV along b, 0.80 at 3° from [10−1] and 0.51 at 15° from [101], with a root mean square of 0.81. On their own k-mesh, these sums have 0.57 states per eV and atom at the Fermi level.", "The resistivity times λ is 86.7 × 10⁻¹⁶ Ω m² along b, 129 at 4° from [10−1] and 272 at 14° from [101], with a harmonic mean of 131.", "The remaining notes are on the crystal's structure and ground state.", "Each spin is spread over several atoms or lies between them. The spin density's absolute value adds up to 5.70 μB per formula unit, and the moments within atomic spheres, without their signs, to 0.25. The state that counts as parallel spins has a net moment of 0.54 μB per formula unit, though part of that state's own spin density is opposed, so that its absolute value adds up to 5.15. DFT often gives a metal weak moments that the real one lacks, so this one's may not be real."]}, "run_times": {"this_property": ["r²SCAN single point with band energies, 7 runs (11 atoms, 144 k-points, spin-polarised): from 3.5 min (bands at 42 k-points) to 12 min (bands at 320 k-points) on 16 vCPUs (Intel Xeon), summing to 46 min.", "BoltzTraP2, band interpolation and Boltzmann transport, 4 runs (11 atoms, 18 bands): from 3 s (270 irreducible k-points) to 9 s (728 irreducible k-points) on 16 vCPUs (AMD EPYC), summing to 21 s.", "Together these used 12 vCPU-hours."]}}